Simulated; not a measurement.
{"material": "amorphous SiO₂/largely crystalline HfO₂ with an oxide layer of 50% C and 50% Ca", "family": "dipole layers between amorphous silica and largely crystalline hafnia", "design": {"dopant": "C", "codopant": "Ca", "share": 50}, "added_cations_1e14_per_cm2": {"C": 3.63, "Ca": 3.63}, "method": "Learned potentials made this structure. NEP89 quenched the two films, and PET-MAD relaxed them, and then, with every mass set to 25 u, melted the middle of the stack at 5000 K, held it at 3200 K for 4.5 ps, cooled it to 1400 K in 9 ps and then to 100 K, and relaxed it. r²SCAN at 500 eV (PAW, Γ point, dipole correction) then relaxed it for up to 12 steps, towards 0.12 eV/Å. Atoms tagged 0 stayed where the potentials put them, and those tagged 2 moved as one body. The undoped stacks' and crystalline oxides' values were calculated beforehand in the DFT code, with the same PAW files. A threshold shift is the vacuum step of a blank, which is the same stack with a layer of HfO₂, less this stack's. In trials with C alone, no chain of bonds joined the silica to the hafnia in 12 of 16 cells. The shift of such a cell is that of two separate faces with the oxide between them, and not of a bonded gate stack. About half of the carbon was free CO₂.", "check_against_measurements": "This method missed its check: for six elements, differences between mean shifts were 0.32 V off, where 0.25 was allowed and predicting no change gives 0.44. That supports a large change's direction, and not its size. The other quantities are unchecked. No measured shift was compared for C. No measured shift was compared for Ca.", "limits": "There is no silicon channel, gate metal or fixed charge, and the layer was put at the interface by hand. The potentials have no explicit long-range electrostatics. PET-MAD's energies favour large dipoles more than r²SCAN's do, so it probably exaggerates differences between layers. The slab's free faces can set its gap. The melt's height is fixed by an assumed volume for each oxide, which the added thickness mostly repeats.", "note": "This is one small glass. Its step scatters from glass to glass by 0.6 to 1.2 V, depending on the layer, so only the mean of many is a prediction. A state's shares are as the DFT code divides it among the atoms, and another division would give other shares.", "zero_of_the_shifts": "The blank only adds HfO₂ to HfO₂, which should shift nothing, yet its vacuum step lies 0.26 ± 0.05 V from that of the stack with no layer, for an unknown cause. So the zero of these shifts is unsure by about that much, and those from the blank were mostly more negative than the measured ones.", "threshold_shift_of_all_cells_V": {"mean": -0.777, "standard_error": 0.092, "cells": 124, "mean_from_the_stack_with_no_layer": -0.517}, "r2SCAN": {"vacuum_step_hafnia_less_silica_eV": -1.259, "slab_gap_eV": 3.892, "highest_filled_state_shares": {"Si": 0.0, "O": 0.95, "Hf": 0.01, "Ca": 0.02, "C": 0.02}, "lowest_empty_state_shares": {"Si": 0.0, "O": 0.39, "Hf": 0.61, "Ca": 0.0, "C": 0.0}, "threshold_shift_V": -0.285, "largest_force_left_eV_per_angstrom": 0.117, "dopants": {"C": {"effective_coordination_number": 2.72, "oxygen_bond_angstrom": 1.256, "share_of_its_oxygens_on_Si": 0.0, "share_of_its_oxygens_on_Hf": 0.36}, "Ca": {"effective_coordination_number": 4.77, "oxygen_bond_angstrom": 2.369, "share_of_its_oxygens_on_Si": 0.27, "share_of_its_oxygens_on_Hf": 0.33}}, "Si_O_Si_bridges": 48, "oxygens_on_one_Si": 1, "O_O_bonds": 0}, "structure_from_the_learned_potentials": {"cell_angstrom": [10.5, 10.5, 29.0], "elements": "Si O Si Si Si O O O O Si O O Si O O O O O Si O O Si O O Si Si O Si O Si O O O O Si O O Si O Si O O O Si Si O Si Si Si O Si O O O Si O O O O O O O O Si O O O O O Si O O Hf O Hf O O O O O O Hf O O O Hf Hf O Hf O O Hf Hf Hf O O Hf O Hf O O Hf Hf Hf O Hf O O O Hf O O Hf Hf Hf O O O O O O Hf O O Hf O O O O O O O O O O Hf O O Hf Hf O O O O O Ca C O O O Ca O C Ca O Ca O O O C O C O O", "tags": "00001001110001000001110011011001110110111000011011000011100110111100100022121212221221212222211121112112212222112212212112211122222111111211111111111111111111111111", "positions_angstrom": [[8.664, 9.329, 6.001], [10.185, 8.838, 5.94], [7.684, 6.596, 5.854], [7.259, 2.282, 8.28], [7.88, 8.817, 11.374], [2.057, 10.131, 5.922], [5.978, 1.662, 7.486], [2.632, 5.574, 11.039], [4.486, 7.365, 11.643], [2.793, 2.373, 8.827], [9.453, 3.037, 5.007], [3.985, 9.291, 7.397], [4.941, 5.082, 6.027], [10.222, 10.388, 9.224], [10.035, 4.465, 7.256], [1.264, 8.725, 7.986], [8.048, 9.364, 7.521], [1.68, 3.224, 8.053], [7.469, 8.053, 8.32], [3.811, 9.733, 12.429], [3.565, 7.305, 9.222], [2.077, 9.821, 12.512], [6.226, 5.941, 5.511], [8.746, 0.332, 5.391], [5.258, 4.342, 8.932], [3.92, 6.372, 10.512], [8.416, 2.32, 7.165], [9.195, 0.727, 10.154], [4.161, 3.174, 9.073], [5.539, 1.998, 5.94], [4.389, 0.881, 5.67], [0.217, 6.04, 12.039], [0.068, 7.944, 10.207], [7.885, 1.367, 9.457], [3.386, 0.126, 6.711], [2.223, 1.955, 10.258], [0.487, 4.89, 9.706], [2.026, 5.938, 5.875], [8.628, 10.247, 11.32], [4.874, 8.934, 11.516], [6.751, 3.698, 8.885], [6.88, 1.986, 5.018], [7.811, 8.13, 5.253], [4.512, 8.522, 8.698], [0.859, 4.606, 8.17], [10.067, 1.891, 10.86], [1.091, 2.065, 11.374], [1.22, 8.806, 6.364], [1.13, 5.012, 11.188], [5.115, 5.326, 10.197], [9.922, 4.499, 5.627], [8.8, 5.603, 5.232], [1.813, 5.718, 7.476], [5.887, 7.891, 8.18], [10.45, 7.619, 11.788], [1.145, 3.585, 11.95], [6.422, 9.046, 12.057], [4.932, 5.23, 7.631], [3.539, 5.602, 5.409], [1.896, 9.683, 10.666], [1.45, 0.943, 12.499], [0.9, 5.006, 5.111], [4.844, 9.463, 9.982], [0.847, 9.214, 9.505], [7.778, 8.154, 9.9], [8.87, 7.848, 12.273], [4.967, 3.49, 5.716], [1.839, 7.519, 5.622], [9.746, 8.065, 15.519], [8.409, 1.913, 5.594], [7.998, 6.759, 7.468], [3.024, 1.074, 7.955], [6.217, 5.275, 22.467], [7.328, 3.525, 22.176], [4.959, 10.411, 19.727], [10.05, 0.022, 21.979], [2.563, 5.382, 17.005], [7.659, 1.776, 23.99], [7.785, 2.085, 13.446], [4.85, 1.772, 23.942], [10.049, 3.518, 21.975], [3.552, 0.022, 23.566], [2.721, 8.72, 16.749], [2.08, 0.021, 22.174], [7.33, 0.027, 22.177], [2.071, 9.021, 18.518], [0.965, 1.772, 22.456], [5.973, 5.261, 20.335], [0.967, 8.772, 22.458], [2.408, 8.773, 23.988], [2.408, 1.775, 23.982], [8.805, 3.522, 23.564], [0.967, 5.271, 22.457], [9.669, 3.286, 19.86], [8.725, 1.542, 19.73], [8.461, 6.724, 18.656], [6.218, 8.776, 22.465], [5.922, 6.859, 14.308], [9.977, 7.216, 19.84], [5.904, 7.037, 18.184], [4.801, 0.025, 21.983], [4.827, 7.004, 19.89], [1.778, 5.136, 18.81], [8.804, 0.024, 23.566], [7.661, 5.273, 23.993], [1.859, 1.832, 18.425], [10.102, 1.773, 23.935], [4.851, 5.274, 23.941], [2.079, 7.022, 22.175], [6.214, 1.775, 22.466], [6.044, 10.083, 18.128], [5.197, 4.091, 17.803], [3.553, 7.021, 23.567], [3.55, 3.522, 23.566], [9.943, 0.063, 19.88], [10.048, 7.021, 21.975], [4.851, 8.772, 23.938], [3.393, 5.632, 19.85], [2.408, 5.272, 23.987], [0.519, 3.483, 18.328], [5.599, 1.818, 20.22], [8.807, 7.022, 23.566], [7.661, 8.778, 23.992], [0.784, 1.728, 20.343], [4.827, 3.644, 19.79], [4.81, 5.017, 14.908], [4.8, 7.022, 21.982], [10.103, 5.27, 23.932], [4.8, 3.522, 21.983], [2.08, 3.524, 22.17], [10.103, 8.767, 23.934], [9.395, 0.739, 14.432], [0.774, 8.842, 20.336], [6.111, 8.699, 20.338], [3.633, 8.598, 19.682], [7.312, 8.57, 18.413], [0.317, 5.283, 20.298], [7.329, 7.026, 22.182], [3.633, 4.021, 16.242], [7.086, 5.25, 17.933], [8.733, 8.941, 19.883], [7.746, 5.03, 16.222], [8.105, 4.068, 19.104], [1.013, 7.098, 18.484], [1.003, 8.475, 12.671], [8.255, 6.33, 14.652], [4.839, 6.297, 14.6], [2.128, 3.96, 14.732], [0.026, 3.244, 14.726], [9.102, 9.244, 17.338], [4.139, 9.156, 15.077], [3.213, 0.414, 18.903], [0.815, 4.228, 14.778], [1.387, 1.43, 14.826], [7.627, 8.114, 16.215], [1.515, 7.39, 15.32], [2.221, 9.886, 14.213], [2.737, 2.2, 16.624], [0.415, 5.433, 14.851], [8.598, 1.435, 13.94], [0.713, 0.112, 18.237], [8.871, 8.496, 16.321], [2.946, 3.299, 19.261], [3.733, 6.962, 14.64]]}, "structure_after_r2SCAN": {"cell_angstrom": [10.5, 10.5, 29.0], "elements": "Si O Si Si Si O O O O Si O O Si O O O O O Si O O Si O O Si Si O Si O Si O O O O Si O O Si O Si O O O Si Si O Si Si Si O Si O O O Si O O O O O O O O Si O O O O O Si O O Hf O Hf O O O O O O Hf O O O Hf Hf O Hf O O Hf Hf Hf O O Hf O Hf O O Hf Hf Hf O Hf O O O Hf O O Hf Hf Hf O O O O O O Hf O O Hf O O O O O O O O O O Hf O O Hf Hf O O O O O Ca C O O O Ca O C Ca O Ca O O O C O C O O", "tags": "00001001110001000001110011011001110110111000011011000011100110111100100022121212221221212222211121112112212222112212212112211122222111111211111111111111111111111111", "positions_angstrom": [[8.664, 9.329, 6.001], [10.185, 8.838, 5.94], [7.684, 6.596, 5.854], [7.259, 2.282, 8.28], [7.833, 8.868, 11.363], [2.057, 10.131, 5.922], [5.978, 1.662, 7.486], [2.629, 5.575, 11.02], [4.448, 7.394, 11.63], [2.803, 2.379, 8.822], [9.453, 3.037, 5.007], [3.985, 9.291, 7.397], [4.941, 5.082, 6.027], [10.183, 10.389, 9.188], [10.035, 4.465, 7.256], [1.264, 8.725, 7.986], [8.048, 9.364, 7.521], [1.68, 3.224, 8.053], [7.469, 8.053, 8.32], [3.703, 9.762, 12.415], [3.564, 7.298, 9.203], [1.976, 9.891, 12.499], [6.226, 5.941, 5.511], [8.746, 0.332, 5.391], [5.264, 4.349, 8.936], [3.914, 6.382, 10.505], [8.416, 2.32, 7.165], [9.165, 0.735, 10.119], [4.17, 3.176, 9.07], [5.539, 1.998, 5.94], [4.389, 0.881, 5.67], [0.213, 6.082, 12.009], [0.014, 7.963, 10.199], [7.825, 1.328, 9.444], [3.386, 0.126, 6.711], [2.225, 1.965, 10.247], [0.475, 4.912, 9.692], [2.026, 5.938, 5.875], [8.627, 10.279, 11.321], [4.804, 8.974, 11.54], [6.759, 3.704, 8.879], [6.88, 1.986, 5.018], [7.811, 8.13, 5.253], [4.512, 8.522, 8.698], [0.859, 4.606, 8.17], [10.016, 1.967, 10.727], [1.028, 2.113, 11.288], [1.22, 8.806, 6.364], [1.116, 5.045, 11.175], [5.118, 5.337, 10.2], [9.922, 4.499, 5.627], [8.8, 5.603, 5.232], [1.813, 5.718, 7.476], [5.887, 7.891, 8.18], [10.381, 7.645, 11.782], [1.107, 3.606, 11.912], [6.374, 9.105, 12.035], [4.932, 5.23, 7.631], [3.539, 5.602, 5.409], [1.835, 9.697, 10.66], [1.294, 0.989, 12.418], [0.9, 5.006, 5.111], [4.796, 9.471, 9.985], [0.807, 9.219, 9.494], [7.756, 8.193, 9.896], [8.792, 7.86, 12.254], [4.967, 3.49, 5.716], [1.839, 7.519, 5.622], [9.174, 8.568, 15.452], [8.409, 1.913, 5.594], [7.998, 6.759, 7.468], [3.024, 1.074, 7.955], [5.499, 5.864, 22.27], [6.611, 4.114, 21.979], [4.266, 10.993, 19.513], [9.332, 0.612, 21.782], [1.921, 5.923, 16.841], [6.941, 2.365, 23.793], [7.39, 2.278, 13.521], [4.132, 2.362, 23.745], [9.331, 4.107, 21.778], [2.835, 0.612, 23.368], [2.161, 9.111, 16.706], [1.363, 0.611, 21.976], [6.612, 0.617, 21.98], [1.405, 9.594, 18.376], [0.247, 2.362, 22.259], [5.274, 5.865, 20.14], [0.249, 9.362, 22.261], [1.69, 9.363, 23.791], [1.69, 2.364, 23.784], [8.087, 4.112, 23.366], [0.249, 5.86, 22.26], [8.998, 3.862, 19.661], [8.058, 2.121, 19.474], [7.758, 7.322, 18.473], [5.5, 9.366, 22.268], [5.402, 7.277, 14.277], [9.287, 7.789, 19.65], [5.193, 7.623, 17.96], [4.083, 0.615, 21.785], [4.132, 7.594, 19.692], [1.097, 5.708, 18.62], [8.086, 0.614, 23.368], [6.943, 5.863, 23.796], [1.176, 2.416, 18.211], [9.384, 2.363, 23.738], [4.133, 5.863, 23.744], [1.361, 7.612, 21.978], [5.496, 2.365, 22.269], [5.282, 10.596, 17.863], [4.533, 4.659, 17.642], [2.835, 7.611, 23.37], [2.833, 4.112, 23.368], [9.267, 0.645, 19.658], [9.33, 7.611, 21.778], [4.133, 9.362, 23.741], [2.717, 6.204, 19.653], [1.69, 5.862, 23.79], [-0.158, 4.064, 18.127], [4.891, 2.395, 20.018], [8.089, 7.612, 23.369], [6.943, 9.368, 23.795], [0.104, 2.296, 20.136], [4.119, 4.232, 19.607], [4.362, 5.326, 14.692], [4.082, 7.612, 21.785], [9.385, 5.86, 23.734], [4.082, 4.112, 21.786], [1.362, 4.114, 21.973], [9.385, 9.357, 23.737], [9.152, 0.989, 14.308], [0.076, 9.424, 20.141], [5.442, 9.284, 20.121], [2.942, 9.204, 19.586], [6.627, 9.143, 18.215], [-0.362, 5.862, 20.113], [6.611, 7.616, 21.985], [3.012, 4.574, 16.046], [6.402, 5.813, 17.799], [8.052, 9.532, 19.671], [7.128, 5.518, 16.135], [7.417, 4.68, 19.023], [0.32, 7.664, 18.313], [0.872, 8.558, 12.685], [7.789, 6.737, 14.574], [4.351, 6.628, 14.51], [1.593, 4.664, 14.532], [-0.327, 3.549, 14.582], [8.401, 9.88, 17.131], [3.886, 9.326, 15.296], [2.528, 0.987, 18.694], [0.261, 4.667, 14.629], [1.032, 1.62, 14.678], [7.006, 8.648, 16.008], [1.019, 7.755, 15.233], [2.058, 10.075, 14.179], [2.116, 2.768, 16.424], [-0.33, 5.799, 14.748], [8.282, 1.665, 13.916], [0.057, 0.684, 18.009], [8.241, 9.052, 16.16], [2.247, 3.864, 19.088], [3.224, 7.25, 14.639]]}, "run_times": ["melt and quench of 2 cells with the learned potential PET-MAD, 64 runs (164 atoms): 2,156 to 4,932 s each on 4 vCPUs (AMD EPYC, Intel Xeon).", "r²SCAN relaxation, 125 runs (164 atoms): 141 to 1,114 s each on 16 vCPUs (AMD EPYC, Intel Xeon).", "HSE06 single point, 4 runs (164 atoms): 451 to 696 s each on 16 vCPUs (AMD EPYC)."]}